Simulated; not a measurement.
{"formula": "CeO2", "space_group": "Fm-3m", "property": "point defect", "of": {"defect": "interstitial Cr"}, "method": {"name": "DD-RSH-CAM supercell at one k-point, with the atoms relaxed from where r²SCAN left them after a search in PBEsol, and corrected for its size, with r²SCAN's changes of energy in a larger supercell of 117 atoms", "program": "VASP 6.6.1, with our DFT code for the band gap and the permittivities, and pydefect 0.10.1 for the correction", "known_error": "Only four levels of V to Ni in semiconductors were checked, which were 0.5 eV from measured ones on average and up to 1.2; those tests had no larger supercell and no relaxation in the hybrid. This method failed a later check on impurities of many sorts, though it would have passed without the cases in Ge. It missed 6 of 24 measured levels, and we allowed at most a fifth. With each missed one put at a band edge, it was off by 19% of the gap on average, and a guess of mid-gap by 28%. That leaves out 82 more, which it hadn't settled or hadn't been run for. Of the 17 in hosts other than Ge it missed 3, and was off by 14%, against that guess's 25%."}, "notes": ["Only its likeliest places were calculated, so a lower one may have been missed. Only the nearest neighbours are listed, so longer bonds may be left out.", "The remaining notes are on the crystal's structure and ground state.", "The gap in r²SCAN is typically 20 to 30% too narrow, by our tests."], "values": {"host_band_gap_eV": 4.95, "stable_charges": null, "transition_levels": [{"charges": "+5/+4", "above_valence_band_eV": 0.25, "below_conduction_band_eV": 4.69}, {"charges": "+4/+3", "above_valence_band_eV": 1.36, "below_conduction_band_eV": 3.59}, {"charges": "+3/+2", "above_valence_band_eV": 4.26, "below_conduction_band_eV": 0.69}, {"charges": "+2/+1", "above_valence_band_eV": null, "below_conduction_band_eV": null}, {"charges": "+1/0", "above_valence_band_eV": null, "below_conduction_band_eV": null}], "capture_of_a_carrier": {"charge_before": 4, "captures": "electron", "zero_phonon_line_eV": 3.59, "relaxation_energy_eV": 1.29, "mean_phonon_energy_meV": 70, "huang_rhys_factor": 18.4, "classical_barrier_to_nonradiative_capture_eV": 1.03, "emission_peak_if_radiative_eV": 2.3, "emission_width_at_300_K_eV": 0.76}}, "structure": {"cell": {"a": 5.438}, "sites": [["Ce", "4a", 0, 0, 0], ["O", "8c", 0.25, 0.25, 0.25]], "relaxed_in": "r²SCAN", "starting_structure": "a measured one from the Crystallography Open Database"}, "ground_state": {"method": "r²SCAN", "program": "our DFT code", "energy_above_hull_meV_per_atom": 0, "magnetic_order": "none"}, "notes_on_the_results": {"notes": ["Charges from +6 to +2 were calculated, in a supercell of 60 atoms whose images lie 10.2 Å apart. There, at one mean-value k-point, away from Γ, VASP relaxed 25 defect structures with PBEsol, and then, with r²SCAN, the best at each charge that the defect held. A relaxation stops, often at its first step in the second functional, once it is predicted to gain under 4 meV more in the first or 8 meV in the second, and that gain is counted. One that runs out of steps may have up to 50 meV left. The size correction (after Kumagai and Oba) uses a static permittivity of 29.", "VASP then relaxed the perfect cell and five of the defect's structures in DD-RSH-CAM, on the same lattice. The perfect cell's atoms hardly moved. The valence-band top is the perfect cell's highest level, moved by r²SCAN's step from its k-point to the true top, and the gap of 4.9 eV is DD-RSH-CAM's by our DFT code. DD-RSH-CAM's share of exact exchange falls from 100% at short range to 14% at long range, which is the inverse of the crystal's electronic permittivity, and is half way between at 0.3 Å. Where a band edge is made of f levels, DD-RSH-CAM's gap can be far too wide. In our tests of CeO₂ and ThO₂, whose f shells are empty, it is 5.0 and 7.3 eV, where HSE06 gives 3.6 and 6.1.", "With r²SCAN, VASP also relaxed the states that are stable or nearly so in a larger supercell, of 117 atoms whose images lie 12.8 Å apart, and corrected them likewise. That changed their energies by +0.04 eV at +6, +0.10 eV at +5, +0.05 eV at +4, +0.04 eV at +3 and +0.01 eV at +2. DD-RSH-CAM wasn't run in that cell, and its energies at those charges are given the same changes.", "As the Fermi level rises through the gap, the defect's charge seems to go from +5 to +4, then +3, then +2, then +1, then 0. (+5/+4) lies 0.25 eV above the valence-band top and 4.69 eV below the conduction-band bottom. (+4/+3) lies 1.36 eV above the valence-band top and 3.59 eV below the conduction-band bottom. (+3/+2) lies 4.26 eV above the valence-band top and 0.69 eV below the conduction-band bottom. (+2/+1) isn't settled: at a charge of +1, its electron might trap itself in so polar a crystal, and no distortion that would trap it was calculated. (+1/0) isn't settled: at a charge of +1, its electron might trap itself in so polar a crystal, and no distortion that would trap it was calculated. It isn't known whether the defect can turn negative.", "Counting from the valence-band top, the study from r²SCAN's energies, in HSE06's gap of 3.5 eV, has (+6/+5) at 0.07 eV; (+5/+4) at 0.61 eV; (+4/+3) at 1.54 eV; (+3/+2) at 2.37 eV; (+2/+1) not settled; (+1/0) not settled. That puts (+6/+5) 3.45 eV, (+5/+4) 2.90 eV, (+4/+3) 1.97 eV and (+3/+2) 1.14 eV below HSE06's conduction-band bottom. Not all of that study's levels are settled.", "At a charge of +4, with two unpaired electrons and 91% of the atoms' spin on one Cr, it has 6 O at 1.80 to 2.12 Å, and 2 O atoms have moved 0.8 Å towards it. At a charge of +3, with three unpaired electrons and 94% of the atoms' spin on one Cr, it has 6 O at 1.97 to 2.02 Å. At a charge of +5, with one unpaired electron and 79% of the atoms' spin on one Cr, it has 4 O at 1.70 to 1.77 Å, and 2 O atoms have moved 0.8 Å towards it. At a charge of +2, it has 8 O at 2.21 Å.", "At a charge of +6 it can rearrange, but the best such structure that was found misses being stable by 0.69 eV where it comes nearest: it has 5 O at 1.63 to 1.77 Å, and one O atom has moved 1.1 Å towards it.", "The defect's own relaxation in DD-RSH-CAM gained 0.28 eV at +6, 0.27 eV at +5, 0.25 eV at +4, 0.24 eV at +3 and 0.08 eV at +2.", "At a charge of +4 the defect can capture an electron from the conduction-band bottom, which frees 3.59 eV. The atoms then move, by 2.8 amu^½ Å in mass-weighted distance, and give 1.29 eV to phonons, so the emission peaks at 2.30 eV. Of that relaxation, 0.21 eV is the correction for the cell's size, mostly for the ions' polarisation beyond it. The motion and its forces are only those within the cell. By the forces that set off that motion, the phonons' mean energy is 70 meV, and so the Huang–Rhys factor is 18. That makes the band 0.71 eV wide at half its height in the cold, and 0.76 eV at 300 K. The two states' parabolas cross 1.0 eV up, which is the classical barrier to capture without light. Any error in DD-RSH-CAM's gap passes into these energies. Stiff modes rule the phonons' mean energy, so the Huang–Rhys factor is a lower bound. This isn't the light of a transition within Cr's own d or f shells, which wasn't calculated. This hybrid's light wasn't checked against measurement.", "Where Cr has a partly filled d or f shell, its levels are less sure, since its starting structures and spins come from semilocal functionals, and a hybrid too can misplace such a shell. Much of the conduction-band bottom lies on Ce, whose 4f levels r²SCAN misplaces, so the defect's levels are less sure than usual. That near the valence-band top, and at so high a charge, (+5/+4) may not lie in the gap at all, given the error of the correction for the cell's size. At a charge of +5 the correction for the cell's size is 2.7 eV. It takes the charge as a point, and hasn't been tested here at so high a charge, so what rests on that state is less sure than usual.", "This defect has no settled list of stable charges in HSE06 or DD-RSH-CAM, so the functionals aren't compared on those, or on whether it has donor or acceptor levels. Of the levels that can be compared, (+3/+2) differs most: r²SCAN, HSE06 and DD-RSH-CAM put it 68%, 84% and 86% of the way up their gaps, and differ by 18% of the gap. Levels that aren't settled in r²SCAN, HSE06 or DD-RSH-CAM are left out of this comparison, and the functionals may differ more on those. These results aren't independent: each hybrid starts from r²SCAN's structures and spins and tries no other charge, and r²SCAN takes HSE06's band edges.", "Across a series of dopants between the atoms in this crystal, r²SCAN, HSE06 and DD-RSH-CAM mostly agree on the trend of the levels that all three give as values. Among 6 dopants, 20 pairs of those levels have the same charges and lie at least 5% of the gap apart in some functional, and all three put 16 of these pairs in the same order. That leaves out any level that one of them doesn't settle, on which they may agree less."]}, "run_times": {"this_property": ["Our DFT code, r²SCAN DFPT permittivity and Born charges with their ground state (3 atoms, 7×7×7 k-mesh, 8×8×8 k-mesh for the field's response in a reduced basis, 12×12×12 k-mesh for the sum of the electric susceptibility): 22 s on 4 vCPUs (AMD EPYC).", "Our DFT code, RPA@r²SCAN dielectric matrix at one q-point with its ground state (3 atoms, 2×2×2 k-mesh, 361 empty bands, 150 eV screening cutoff): 4 s on 4 vCPUs (Intel Xeon).", "Our DFT code, DD-RSH-CAM single point (3 atoms, 6×6×6 k-mesh): 6 s on 16 vCPUs (AMD EPYC).", "Our DFT code, DD-RSH-CAM's screened stand-in single point with band energies (3 atoms, 6×6×6 k-mesh, bands at 4 k-points): 14 s on 16 vCPUs (AMD EPYC).", "Our DFT code, r²SCAN single point (3 atoms, 6×6×6 k-mesh): 2 s on 4 vCPUs (AMD EPYC).", "Our DFT code, HSE06 single point with band energies (3 atoms, 6×6×6 k-mesh, bands at 4 k-points): 15 s on 16 vCPUs (AMD EPYC).", "Our DFT code, r²SCAN single point with band energies (3 atoms, 432 k-points, bands at 4 k-points): 3 s on 4 vCPUs (AMD EPYC).", "Our DFT code, r²SCAN DFPT Γ-point phonons, permittivity and Born charges with their ground state (3 atoms, 7×7×7 k-mesh, 8×8×8 k-mesh for the field's response in a reduced basis, 12×12×12 k-mesh for the sum of the electric susceptibility): 41 s on 4 vCPUs (AMD EPYC).", "pydefect, finite-size charge corrections, 43 runs: 1 to 4 s each on 4 vCPUs, summing to 89 s.", "Its runs, timed or not, include those on the perfect crystal, and the semilocal search for the defect's structures."]}}